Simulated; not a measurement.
{"formula": "Sc3MgCo8", "space_group": "R3m", "property": "magnetic moments under pressure", "method": {"name": "r²SCAN, from cells of slightly less and more volume with the shape and atoms relaxed, at 0 K", "program": "dft", "known_error": "In our tests of r²SCAN on three strongly magnetic metals, the net moment's fall with pressure was within 12% of the measured one in two of them, but three times too small in YFe₂, and in 29 crystals whose d ln m/d ln V was 1 or more, another meta-GGA found no magnetic order in half, and typically differed by a factor of two in the rest."}, "notes": ["The remaining notes are on the crystal's structure and ground state.", "r²SCAN can give a metal moments that are too large, or that the real one lacks, and can choose the wrong order."], "caution": "Some of these results are doubtful; see the notes after them.", "structure": {"cell": {"a": 4.877, "c": 23.757}, "sites": [["Sc", "3a", 0, 0, 0], ["Sc", "3a", 0, 0, 0.1273], ["Sc", "3a", 0, 0, 0.5046], ["Mg", "3a", 0, 0, 0.6277], ["Co", "3a", 0, 0, 0.3138], ["Co", "3a", 0, 0, 0.8146], ["Co", "9b", 0.1669, 0.8331, 0.3973], ["Co", "9b", 0.1648, 0.8352, 0.8982]], "relaxed_in": "r²SCAN", "starting_structure": "a calculated one from the Alexandria database"}, "values": {"log_moment_slope_with_log_volume": 0.99, "hydrostatic_bulk_modulus_GPa": 131}, "ground_state": {"method": "r²SCAN", "program": "dft", "energy_above_hull_meV_per_atom": 0, "magnetic_order": "ferromagnetic"}, "notes_on_the_results": {"notes": ["With 2% less and more volume (steps of 0.02 in ln V), and the shape and atoms relaxed, in the same magnetic order, the pressure changes by +2.92 and −2.34 GPa, which is a bulk modulus of 131 GPa. Each 1% of volume changes a by 0.51% and c by −0.02%.", "The integral of the spin density's size, which is 1.40 μB per atom, changes by −2.18% when squeezed and by +1.78% when stretched, so d ln m/d ln V is 0.99. The net moment changes by −0.273 and +0.181 μB per formula unit.", "Its elastic constants didn't settle whether the structure is mechanically stable, and these results are for it with its symmetry kept."]}, "run_times": {"this_property": ["r²SCAN relaxation in a fixed cell, 7 runs (12 atoms, 500 k-points, spin-polarised): from 29 s (3 steps) to 2.0 min (6 steps) on 16 vCPUs, summing to 9.2 min."]}}